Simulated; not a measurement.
{"material": "amorphous SiO₂/largely crystalline HfO₂ with an oxide layer of 50% B and 50% Ca", "family": "dipole layers between amorphous silica and largely crystalline hafnia", "design": {"dopant": "Ca", "codopant": "B", "share": 50}, "added_cations_1e14_per_cm2": {"B": 3.63, "Ca": 3.63}, "method": "Learned potentials made this structure. NEP89 quenched the two films, and PET-MAD relaxed them, and then, with every mass set to 25 u, melted the middle of the stack at 5000 K, held it at 3200 K for 4.5 ps, cooled it to 1400 K in 9 ps and then to 100 K, and relaxed it. r²SCAN at 500 eV (PAW, Γ point, dipole correction) then relaxed it for up to 12 steps, towards 0.12 eV/Å. Atoms tagged 0 stayed where the potentials put them, and those tagged 2 moved as one body. The undoped stacks' and crystalline oxides' values were calculated beforehand in the DFT code, with the same PAW files. A threshold shift is the vacuum step of a blank, which is the same stack with a layer of HfO₂, less this stack's.", "check_against_measurements": "This method missed its check: for six elements, differences between mean shifts were 0.32 V off, where 0.25 was allowed and predicting no change gives 0.44. That supports a large change's direction, and not its size. The other quantities are unchecked. No measured shift was compared for B. No measured shift was compared for Ca.", "limits": "There is no silicon channel, gate metal or fixed charge, and the layer was put at the interface by hand. The potentials have no explicit long-range electrostatics. PET-MAD's energies favour large dipoles more than r²SCAN's do, so it probably exaggerates differences between layers. The slab's free faces can set its gap. The melt's height is fixed by an assumed volume for each oxide, which the added thickness mostly repeats.", "note": "This is one small glass. Its step scatters from glass to glass by 0.6 to 1.2 V, depending on the layer, so only the mean of many is a prediction. A state's shares are as the DFT code divides it among the atoms, and another division would give other shares.", "zero_of_the_shifts": "The blank only adds HfO₂ to HfO₂, which should shift nothing, yet its vacuum step lies 0.26 ± 0.05 V from that of the stack with no layer, for an unknown cause. So the zero of these shifts is unsure by about that much, and those from the blank were mostly more negative than the measured ones.", "threshold_shift_of_all_cells_V": {"mean": -0.657, "standard_error": 0.076, "cells": 128, "mean_from_the_stack_with_no_layer": -0.392}, "r2SCAN": {"vacuum_step_hafnia_less_silica_eV": -2.346, "slab_gap_eV": 3.003, "highest_filled_state_shares": {"Si": 0.05, "O": 0.94, "Hf": 0.0, "Ca": 0.01, "B": 0.0}, "lowest_empty_state_shares": {"Si": 0.0, "O": 0.39, "Hf": 0.61, "Ca": 0.0, "B": 0.0}, "threshold_shift_V": 0.719, "largest_force_left_eV_per_angstrom": 0.215, "dopants": {"B": {"effective_coordination_number": 3.16, "oxygen_bond_angstrom": 1.397, "share_of_its_oxygens_on_Si": 0.42, "share_of_its_oxygens_on_Hf": 0.58}, "Ca": {"effective_coordination_number": 4.69, "oxygen_bond_angstrom": 2.346, "share_of_its_oxygens_on_Si": 0.56, "share_of_its_oxygens_on_Hf": 0.5}}, "Si_O_Si_bridges": 42, "oxygens_on_one_Si": 12, "O_O_bonds": 0}, "structure_from_the_learned_potentials": {"cell_angstrom": [10.5, 10.5, 29.0], "elements": "Si Si O O Si O O Si O Si Si Si O O O O Si Si O O O O Si O O O O O Si O Si O O O O O Si O Si O Si O O O O O O O O O Si O Si Si Si Si O Si O O O O O Si Si O O O O O O Si O O O O O O Hf O O O O O Hf O O Hf O Hf O O Hf O O O Hf Hf O Hf Hf O O Hf O O O O Hf Hf O Hf Hf Hf O O O O Hf O O O O O O O Hf O Hf Hf O O Hf O O O O Hf Hf Hf O Hf O O Ca Ca B O O B B O Ca O O O O Ca O O O B", "tags": "100111101110010111010010101001011010100111000111111010001110000100111010112212212112222221111121121222211212222121211112221111112122212121211122111111111111111111", "positions_angstrom": [[6.632, 5.415, 12.341], [10.06, 7.42, 6.535], [2.42, 7.739, 7.674], [3.856, 7.651, 9.855], [9.303, 9.69, 16.5], [0.661, 3.417, 9.744], [6.128, 6.234, 9.425], [6.4, 3.985, 7.082], [5.841, 10.35, 11.009], [2.697, 1.755, 12.019], [5.432, 4.076, 15.022], [7.18, 6.887, 6.229], [9.618, 8.591, 7.587], [2.29, 0.861, 13.414], [2.889, 2.609, 8.598], [0.705, 9.456, 10.192], [0.565, 3.443, 11.393], [7.318, 5.14, 9.642], [6.654, 5.325, 6.139], [10.446, 4.894, 11.816], [2.307, 5.9, 5.878], [6.117, 7.909, 5.498], [4.762, 6.326, 10.297], [0.992, 3.598, 7.072], [4.147, 4.782, 10.114], [8.722, 7.001, 5.669], [10.293, 7.4, 11.5], [6.251, 1.048, 8.646], [8.091, 9.01, 7.952], [5.347, 6.356, 11.875], [3.432, 8.661, 8.524], [2.267, 0.896, 10.744], [0.84, 9.673, 18.523], [0.709, 1.144, 8.519], [4.323, 1.746, 12.169], [4.889, 4.062, 7.651], [9.412, 6.076, 11.45], [2.571, 5.163, 8.352], [4.986, 8.916, 6.123], [1.809, 8.809, 12.53], [1.548, 0.136, 9.5], [9.841, 9.725, 12.607], [0.806, 8.001, 5.631], [0.138, 6.085, 7.296], [6.625, 2.439, 6.5], [6.406, 0.734, 13.481], [7.921, 1.425, 10.669], [8.129, 6.142, 12.561], [10.354, 2.288, 12.157], [8.738, 5.855, 9.986], [2.714, 9.75, 13.444], [2.778, 10.134, 8.516], [0.332, 8.915, 11.723], [1.266, 2.675, 8.407], [3.678, 4.028, 8.718], [6.469, 0.862, 7.021], [4.275, 9.738, 13.017], [5.244, 0.404, 12.385], [6.915, 4.406, 11.084], [7.447, 4.266, 8.281], [7.717, 10.283, 6.965], [4.834, 8.659, 7.73], [3.55, 8.438, 5.437], [7.009, 0.398, 9.95], [1.484, 5.181, 7.126], [7.299, 7.582, 7.715], [2.163, 3.27, 11.974], [7.781, 9.52, 9.444], [10.096, 0.609, 16.556], [5.354, 0.035, 6.096], [2.715, 9.125, 14.994], [2.321, 7.546, 6.059], [10.159, 7.815, 19.589], [3.886, 4.518, 15.094], [3.601, 4.378, 23.512], [6.046, 7.872, 23.56], [10.32, 1.05, 19.697], [6.366, 6.12, 21.748], [7.483, 0.872, 22.028], [0.008, 5.714, 18.43], [3.645, 6.117, 21.552], [2.55, 0.406, 16.61], [8.281, 9.711, 17.847], [8.9, 9.62, 21.551], [7.483, 4.371, 22.034], [8.854, 7.872, 23.509], [3.6, 0.873, 23.503], [2.234, 7.869, 22.03], [6.041, 0.868, 23.553], [0.935, 4.547, 17.005], [7.737, 0.844, 19.852], [8.239, 9.525, 15.268], [9.476, 9.694, 19.582], [5.358, 9.796, 18.41], [8.847, 0.874, 23.504], [7.986, 2.272, 17.622], [1.02, 7.56, 18.027], [10.148, 6.12, 23.137], [2.704, 0.871, 19.652], [2.234, 4.371, 22.034], [4.899, 9.618, 23.131], [6.365, 2.622, 21.746], [1.12, 9.621, 21.75], [6.619, 0.846, 18.07], [2.484, 2.848, 17.748], [6.045, 4.367, 23.563], [2.367, 7.789, 19.809], [8.893, 2.625, 21.552], [4.896, 6.119, 23.139], [2.231, 0.872, 22.032], [3.644, 2.628, 21.553], [8.817, 6.236, 19.367], [7.486, 7.87, 22.033], [3.647, 2.785, 19.364], [1.115, 6.12, 21.742], [9.422, 4.537, 16.206], [5.463, 2.437, 14.933], [7.604, 7.942, 19.887], [8.922, 2.582, 19.426], [8.852, 4.378, 23.509], [3.647, 9.618, 21.547], [1.114, 2.621, 21.742], [5.308, 1.95, 18.836], [4.869, 7.752, 19.598], [2.614, 4.423, 20.008], [10.415, 2.941, 18.118], [1.141, 1.186, 18.028], [7.872, 6.658, 17.664], [10.146, 9.619, 23.139], [3.707, 6.08, 19.38], [0.796, 7.868, 23.559], [0.79, 0.872, 23.561], [4.896, 2.62, 23.138], [5.092, 6.391, 17.458], [0.794, 4.368, 23.56], [8.039, 4.376, 19.861], [3.603, 7.871, 23.502], [3.594, 9.392, 19.334], [10.145, 2.621, 23.136], [6.371, 7.921, 18.139], [0.825, 2.897, 15.706], [9.304, 2.614, 16.04], [6.37, 9.619, 21.74], [8.893, 6.122, 21.551], [3.252, 6.669, 15.675], [9.143, 6.574, 15.525], [2.726, 9.607, 16.298], [7.886, 2.075, 14.754], [2.479, 5.984, 17.834], [6.57, 1.503, 14.706], [5.423, 5.043, 17.525], [1.013, 6.247, 15.932], [2.918, 2.329, 15.248], [4.908, 4.481, 18.688], [6.254, 8.554, 16.151], [6.42, 0.439, 15.914], [2.919, 8.65, 17.298], [8.703, 1.051, 12.622], [6.08, 4.422, 16.511], [10.198, 8.366, 16.575], [6.282, 4.773, 13.81], [6.906, 9.628, 15.707]]}, "structure_after_r2SCAN": {"cell_angstrom": [10.5, 10.5, 29.0], "elements": "Si Si O O Si O O Si O Si Si Si O O O O Si Si O O O O Si O O O O O Si O Si O O O O O Si O Si O Si O O O O O O O O O Si O Si Si Si Si O Si O O O O O Si Si O O O O O O Si O O O O O O Hf O O O O O Hf O O Hf O Hf O O Hf O O O Hf Hf O Hf Hf O O Hf O O O O Hf Hf O Hf Hf Hf O O O O Hf O O O O O O O Hf O Hf Hf O O Hf O O O O Hf Hf Hf O Hf O O Ca Ca B O O B B O Ca O O O O Ca O O O B", "tags": "100111101110010111010010101001011010100111000111111010001110000100111010112212212112222221111121121222211212222121211112221111112122212121211122111111111111111111", "positions_angstrom": [[6.683, 5.677, 12.237], [10.06, 7.42, 6.535], [2.42, 7.739, 7.674], [3.814, 7.675, 9.844], [9.118, 10.27, 16.071], [0.592, 3.418, 9.702], [6.071, 6.243, 9.311], [6.4, 3.985, 7.082], [5.845, 10.368, 10.909], [2.688, 1.928, 11.798], [5.303, 4.536, 14.785], [7.18, 6.887, 6.229], [9.618, 8.591, 7.587], [2.302, 1.137, 13.223], [2.889, 2.609, 8.598], [0.624, 9.494, 10.165], [0.461, 3.445, 11.336], [7.318, 5.234, 9.564], [6.654, 5.325, 6.139], [10.248, 4.85, 11.738], [2.307, 5.9, 5.878], [6.117, 7.909, 5.498], [4.735, 6.358, 10.224], [0.992, 3.598, 7.072], [4.146, 4.798, 10.112], [8.722, 7.001, 5.669], [10.486, 7.335, 11.444], [6.251, 1.048, 8.646], [8.091, 9.01, 7.952], [5.366, 6.531, 11.752], [3.432, 8.661, 8.524], [2.192, 0.941, 10.668], [0.453, 10.438, 18.006], [0.709, 1.144, 8.519], [4.304, 1.927, 11.792], [4.889, 4.062, 7.651], [9.428, 6.148, 11.279], [2.571, 5.163, 8.352], [4.986, 8.916, 6.123], [1.836, 8.995, 12.435], [1.524, 0.124, 9.455], [9.784, 9.478, 12.674], [0.806, 8.001, 5.631], [0.138, 6.085, 7.296], [6.625, 2.439, 6.5], [6.31, 1.105, 13.222], [7.98, 1.393, 10.662], [8.173, 6.443, 12.374], [10.356, 2.253, 12.135], [8.74, 5.999, 9.823], [2.699, 10.046, 13.275], [2.778, 10.134, 8.516], [0.358, 8.903, 11.674], [1.266, 2.675, 8.407], [3.678, 4.028, 8.718], [6.469, 0.862, 7.021], [4.247, 9.981, 12.853], [5.207, 0.613, 12.158], [6.992, 4.582, 11.06], [7.447, 4.266, 8.281], [7.717, 10.283, 6.965], [4.834, 8.659, 7.73], [3.55, 8.438, 5.437], [7.056, 0.397, 9.914], [1.484, 5.181, 7.126], [7.299, 7.582, 7.715], [2.09, 3.418, 11.86], [7.814, 9.507, 9.447], [9.798, 1.252, 16.034], [5.354, 0.035, 6.096], [2.636, 9.578, 14.844], [2.321, 7.546, 6.059], [9.928, 8.559, 19.238], [3.783, 5.033, 14.699], [3.357, 5.103, 23.09], [5.803, 8.597, 23.137], [10.052, 1.816, 19.189], [6.122, 6.845, 21.325], [7.239, 1.597, 21.605], [-0.273, 6.544, 17.824], [3.402, 6.842, 21.129], [2.305, 1.097, 16.148], [8.095, 10.312, 17.404], [8.656, 10.345, 21.128], [7.24, 5.096, 21.611], [8.61, 8.597, 23.086], [3.356, 1.598, 23.08], [1.991, 8.594, 21.607], [5.798, 1.592, 23.13], [0.689, 5.295, 16.472], [7.457, 1.571, 19.422], [8.02, 10.054, 14.86], [9.202, 10.444, 19.15], [5.244, 10.459, 18.132], [8.604, 1.599, 23.082], [7.726, 2.978, 17.185], [0.778, 8.377, 17.732], [9.904, 6.845, 22.714], [2.47, 1.554, 19.254], [1.991, 5.096, 21.611], [4.656, 10.343, 22.709], [6.121, 3.347, 21.323], [0.876, 10.346, 21.327], [6.358, 1.546, 17.625], [2.19, 3.605, 17.356], [5.802, 5.092, 23.141], [2.13, 8.547, 19.443], [8.65, 3.35, 21.129], [4.653, 6.844, 22.717], [1.988, 1.597, 21.61], [3.401, 3.353, 21.13], [8.6, 6.954, 18.942], [7.242, 8.595, 21.611], [3.358, 3.461, 18.935], [0.872, 6.844, 21.32], [9.294, 5.283, 15.511], [5.287, 2.916, 14.555], [7.385, 8.662, 19.477], [8.652, 3.311, 18.976], [8.608, 5.103, 23.087], [3.404, 10.343, 21.124], [0.871, 3.346, 21.32], [4.899, 2.622, 18.092], [4.631, 8.378, 19.194], [2.31, 5.144, 19.575], [10.081, 3.744, 17.643], [0.82, 1.965, 17.428], [7.509, 7.188, 17.363], [9.903, 10.344, 22.716], [3.402, 6.774, 18.933], [0.553, 8.593, 23.137], [0.547, 1.597, 23.138], [4.653, 3.345, 22.716], [4.821, 6.943, 17.073], [0.551, 5.093, 23.137], [7.824, 5.102, 19.462], [3.36, 8.596, 23.079], [3.477, 10.124, 19.0], [9.902, 3.346, 22.714], [6.123, 8.52, 17.74], [0.603, 3.373, 15.437], [9.039, 3.36, 15.608], [6.127, 10.344, 21.317], [8.65, 6.847, 21.128], [3.184, 7.179, 15.22], [9.544, 7.359, 14.371], [2.562, 10.287, 16.034], [7.704, 2.606, 14.353], [2.18, 6.8, 17.354], [6.413, 2.007, 14.354], [5.195, 5.614, 17.26], [1.06, 6.581, 15.055], [2.657, 2.984, 14.717], [4.693, 5.152, 18.479], [5.987, 9.146, 15.774], [6.263, 1.002, 15.579], [2.721, 9.473, 17.135], [8.701, 0.996, 12.636], [5.808, 4.872, 16.315], [10.079, 8.969, 16.065], [6.352, 5.191, 13.735], [6.696, 10.179, 15.335]]}, "run_times": ["melt and quench of 2 cells with the learned potential PET-MAD, 64 runs (162 atoms): 2,116 to 6,489 s each on 4 vCPUs (AMD EPYC, Intel Xeon).", "r²SCAN relaxation, 128 runs (162 atoms): 113 to 1,052 s each on 16 vCPUs (AMD EPYC, Intel Xeon).", "HSE06 single point, 4 runs (162 atoms): 430 to 796 s each on 16 vCPUs (AMD EPYC, Intel Xeon)."]}